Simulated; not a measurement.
{"formula": "LiAuCl4", "space_group": "C2/c", "property": "effective masses", "method": {"name": "r²SCAN+rVV10 without spin–orbit coupling or phonons, as the bare bands' conductivity masses, averaged over each edge's carriers at 300 K", "program": "The DFT code and BoltzTraP2 26.3.1", "known_error": "We have no test on the edges of a gap that may lie between d levels, whose masses depend strongly on the functional."}, "notes": ["The layers lie in the bc plane.", "A carrier's mass is the harmonic mean over directions.", "The distance to the next band is the least at one k-point, among the states within 0.1 eV of the edge.", "Spin–orbit coupling on its heavy atoms can change the masses markedly.", "Coordinates of k are in the reciprocal axes of the conventional cell.", "The remaining notes are on the crystal's structure and ground state.", "In our tests on compounds of Rh, Ir, Pd, Pt or Au with oxygen or a halogen, the gap in r²SCAN+rVV10 was typically 30 to 50% narrower than HSE06's, which may itself be too wide."], "caution": "Some of these results are doubtful; see the notes after them.", "values": {"electron_mass_mₑ": 1.2, "electron_masses_by_direction_mₑ": {"at 10° from c": 0.83, "at 10° from the normal to the bc plane": 0.95, "along b": 3.3}, "electron_mass_within_layers_mₑ": 1.3, "electron_density_of_states_mass_mₑ": 1.3, "effective_density_of_conduction_states_at_300_K_per_cm3": 3.8e+19, "conduction_bottom_at": "zone-boundary point k = (1, 0, 0)", "distance_to_the_next_conduction_band_eV": 0.42, "hole_mass_mₑ": 2.0, "hole_masses_by_direction_mₑ": {"along b": 0.92, "normal to the ab plane": 3.5, "along a": 11}, "hole_mass_within_layers_mₑ": 1.5, "hole_density_of_states_mass_mₑ": 3.5, "effective_density_of_valence_states_at_300_K_per_cm3": 1.7e+20, "valence_top_at": "Γ", "distance_to_the_next_valence_band_eV": 0.0}, "structure": {"cell": {"a": 12.579, "b": 3.804, "c": 12.622, "beta": 115.18}, "sites": [["Li", "4e", 0, 0.417, 0.25], ["Au", "4a", 0, 0, 0], ["Cl", "8f", 0.1114, 0.0685, 0.8959], ["Cl", "8f", 0.1365, 0.3151, 0.1543]], "relaxed_in": "r²SCAN+rVV10", "starting_structure": "a calculated one, made by putting other elements into a structure from the Materials Project or the Crystallography Open Database and relaxing it with the learned potential PET-OMat"}, "ground_state": {"method": "r²SCAN+rVV10", "program": "dft", "energy_above_hull_meV_per_atom": 0, "magnetic_order": "none"}, "notes_on_the_results": {"notes": ["With spin–orbit coupling the valence top is at a point near k = (0.17, 0, 0), so the holes' masses may differ from these.", "The remaining notes are on the crystal's structure and ground state.", "The crystal's relaxation moved far from the starting structure."]}, "run_times": {"this_property": ["r²SCAN+rVV10 single point with band energies, 5 runs (12 atoms, 36 k-points): from 8 s (bands at 64 k-points) to 17 s (bands at 320 k-points) on 16 vCPUs (Intel Xeon), summing to 63 s.", "r²SCAN+rVV10 single point with band energies (12 atoms, 36 k-points, bands at 1 k-point): 9 s on 4 vCPUs (Intel Xeon).", "BoltzTraP2, band interpolation and Boltzmann transport (12 atoms, 8 bands, 578 irreducible k-points): 8 s on 4 vCPUs (AMD EPYC).", "Together these used 18 vCPU-minutes."]}}